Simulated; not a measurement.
{"formula": "Ba3La4O9", "space_group": "R3", "property": "surface energy and band edges", "of": {"face": "(0 1 -1 5)", "terminations": ["half a plane of Ba, with LaO2 at 0.57 Å beneath it as cut", "half a plane of Ba, with O at 0.24 Å beneath it as cut"]}, "method": {"name": "r²SCAN on a slab", "program": "dft"}, "notes": ["Those differ slightly, which adds to the error of any difference between the runs, and can by itself fail a check.", "The cut leaves half of one plane on each side, and a face that ends in a whole plane can have very different values.", "The cut breaks 8.5 Ba–O (2.60 to 2.92 Å) and 8.5 La–O (2.37 to 2.72 Å) bonds per nm², for the two new faces together.", "The slab's two sides differ, so its energy and stress are their means, and any pair of numbers is in the order of the terminations.", "The slab is bare and stoichiometric. A learned potential (PET-OMat) chose its cut.", "The remaining notes are on the crystal's structure and ground state.", "The gap in r²SCAN is typically 20 to 30% too narrow, by our tests."], "caution": "Some of these results are doubtful; see the notes after them.", "structure": {"cell": {"a": 6.364, "c": 27.08}, "sites": [["Ba", "3a", 0, 0, 0], ["Ba", "3a", 0, 0, 0.1722], ["Ba", "3a", 0, 0, 0.5729], ["La", "3a", 0, 0, 0.305], ["La", "3a", 0, 0, 0.4324], ["La", "3a", 0, 0, 0.7401], ["La", "3a", 0, 0, 0.8691], ["O", "9b", 0.0183, 0.6154, 0.0333], ["O", "9b", 0.0732, 0.3376, 0.92], ["O", "9b", 0.0776, 0.7357, 0.4791]], "relaxed_in": "r²SCAN", "starting_structure": "a calculated one from the Alexandria database", "slab": {"atoms": 160, "thickness_A": 19.3, "surface_cell": {"a": 12.73, "b": 13.27, "gamma": 76.1}}}, "values": {"mean_surface_energy_J_per_m2": null, "ionisation_energy_eV": null, "electron_affinity_eV": null}, "ground_state": {"method": "r²SCAN", "program": "dft", "energy_above_hull_meV_per_atom": 55, "magnetic_order": "none"}, "notes_on_the_results": {"notes": ["As cut, the slab has an electric field inside, from a polar cut or from charge that passes between its sides, and it wasn't relaxed. Another termination of this face needn't have one. Such a field tilts a slab's levels, and makes its energy depend on its thickness. So its figures are unreliable, and none is given as a value."], "on_the_method": {"known_error": "None applies, since it gives no value."}}, "run_times": {"this_property": ["The learned potential PET-OMat, first guess at the structure, which DFT may not use (16 atoms): 8 s on 4 vCPUs (Intel Xeon).", "The learned potential PET-OMat, screening and relaxations of candidate slabs, 6 runs (at most 128 atoms): from 1.7 min (1 face) to 11 min (15 faces) on 16 vCPUs (AMD EPYC), summing to 26 min.", "r²SCAN single point, 2 runs (48 atoms, cell with vacuum): 77 s (16 k-points) and 3.3 min (81 k-points) on 16 vCPUs (AMD EPYC).", "r²SCAN single point, 4 runs (16 atoms): from 25 s (48 k-points) to 35 s (60 k-points) on 4 vCPUs (AMD EPYC), summing to 1.9 min.", "r²SCAN single point, 20 runs: from 20 s (32 atoms, 30 k-points) to 8.6 min (96 atoms, 30 k-points, cell with vacuum) on 16 vCPUs (AMD EPYC), summing to 54 min.", "r²SCAN single point, 3 runs (cell with vacuum): from 7.2 min (128 atoms, 27 k-points) to 8.7 min (160 atoms, 25 k-points) on 32 vCPUs (AMD EPYC), summing to 24 min.", "r²SCAN single point (16 atoms, 648 k-points): 53 s on 16 vCPUs (AMD EPYC).", "r²SCAN single point, 3 runs: from 12 s (16 atoms, 44 k-points) to 70 s (32 atoms, 28 k-points) on 4 vCPUs, summing to 1.9 min.", "r²SCAN single point with band energies (16 atoms, 25 k-points, bands at 1 k-point): 10 s on 4 vCPUs (AMD EPYC).", "HSE06 single point with band energies (16 atoms, 25 k-points, bands at 2 k-points): 17 s on 16 vCPUs (AMD EPYC).", "Together these used 36 vCPU-hours.", "These runs were for 11 cuts of its faces together."]}}